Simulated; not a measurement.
{"formula": "BaFe2Se3", "space_group": "Pmc2_1", "property": "sound speeds, the Debye temperature, and rough estimates of the thermal conductivity", "method": {"name": "Christoffel's equation for sound, starting from the crystal as relaxed in r²SCAN+D3", "program": "dft", "run_in": "r²SCAN+D3", "by_quantity": ["Debye temperature, longitudinal speed of sound, transverse speed of sound: r²SCAN+D3, from the elastic constants"], "in_general": "The elastic constants, from strained cells in the ground state's own method, give the speeds and the Debye temperature. Cahill's model gives the conductivity of a glass, and Slack's formula a rough one for the crystal, with no scattering calculated and the anharmonicity guessed from Poisson's ratio. In our test on 51 measured crystals, with r²SCAN's elastic constants, Slack's was typically off by a factor of 2.6, either way. The ground state's own program gives the stresses. Our own scripts fit the elastic constants to them, and apply the published formulas."}, "values": {"longitudinal_sound_speed_of_a_polycrystal_in_km/s": 3.47, "shear_sound_speed_of_a_polycrystal_in_km/s": 1.9, "Debye_mean_of_the_sound_speeds_in_km/s": 2.11, "highest_sound_speed_in_any_direction_in_km/s": 3.99, "lowest_sound_speed_in_any_direction_in_km/s": 1.63, "acoustic_impedance_of_a_polycrystal_in_MRayl": 18.8, "Debye_temperature_from_the_elastic_constants_in_K": 215, "least_lattice_thermal_conductivity_at_300_K_by_Cahill's_model_in_W/(m_K)": 0.46, "lattice_thermal_conductivity_at_300_K_by_Slack's_formula_in_W/(m_K)": 1.0}, "structure": {"cell": {"a": 5.37, "b": 9.152, "c": 12.106}, "sites": [["Ba", "2a", 0, 0.2236, 0], ["Ba", "2b", 0.5, 0.2706, 0.367], ["Fe", "4c", 0.2638, 0.1118, 0.6792], ["Fe", "4c", 0.2647, 0.3976, 0.6961], ["Se", "2a", 0, 0.061, 0.276], ["Se", "2a", 0, 0.2688, 0.566], ["Se", "2a", 0, 0.4842, 0.3299], ["Se", "2b", 0.5, 0.0103, 0.0397], ["Se", "2b", 0.5, 0.2391, 0.8263], ["Se", "2b", 0.5, 0.4235, 0.0946]], "relaxed_in": "r²SCAN+D3", "starting_structure": "a measured one from the Crystallography Open Database"}, "notes_on_the_results": {"notes": ["Sound, from the elastic constants by the DFT code's r²SCAN+D3: in a polycrystal 3.47 km/s lengthwise and 1.90 in shear, from a bulk modulus of 39.1 GPa, a shear modulus of 19.7 GPa and a density of 5.43 g/cm³. Its acoustic impedance is 18.8 MRayl.", "The three waves' speeds in km/s are 3.99, 2.11 and 1.83 along a; 3.35, 2.11 and 2.01 along b; 2.96, 2.01 and 1.83 along c. Over all directions they range from 1.63 to 3.99.", "Debye temperature: 215 K, from a mean speed of 2.11 km/s, which is over the single crystal's directions and weights the slowest waves most.", "Cahill's model gives 0.46 W/(m K) at 300 K for the conductivity that its lattice would have as a glass, which is roughly the least that it could have.", "Slack's formula gives 1 W/(m K) at 300 K, for 24 atoms in the primitive cell and a Grüneisen parameter of 1.68, which is only guessed from Poisson's ratio, 0.28. No scattering of phonons was calculated."]}, "run_times": {"this_calculation": ["r²SCAN+D3 relaxation in a fixed cell for the elastic constants, 7 runs (48 atoms, 16 k-points, spin-polarised): from 92 s (4 steps) to 2.8 min (6 steps) on 16 vCPUs, summing to 16 min."]}}